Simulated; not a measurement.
{"formula": "GaSbO4", "space_group": "I4_1md", "property": "dielectric response", "method": {"name": "r²SCAN perturbation theory, at 0 K", "program": "dft", "known_error": "In our tests against measurements, in r²SCAN, electronic permittivities of main-group and closed-shell compounds were typically 4% too high (65 crystals), and static ones under 20 were 4% off (85, mostly measured at room temperature)."}, "notes": ["The indices and the reflectance, at normal incidence, hold well below the gap and above the vibrations, and the polarisability is by Clausius and Mossotti's relation. A single permittivity is a mean over directions, and the single index and the reflectance follow from the mean electronic permittivity. The principal indices are listed lowest first, and the birefringence is their spread.", "Tensors have x along a and y in the plane of a and b, and a Born tensor is that of the atom at its site's listed position, with a row for each direction of the field. An element's sites are numbered in the structure's order.", "The listed frequencies are harmonic, at Γ and transverse, with each degenerate set given once. Stability away from Γ wasn't calculated.", "The static permittivity is for a cell that keeps its shape, so it leaves out any part from a piezoelectric strain.", "The values leave out spin–orbit coupling.", "The remaining notes are on the crystal's structure and ground state.", "The gap in r²SCAN is typically 20 to 30% too narrow, by our tests."], "values": {"static_permittivity": 11.9, "electronic_permittivity": 4.08, "ionic_permittivity": 7.82, "refractive_index": 2.02, "principal_refractive_indices": [1.995, 1.995, 2.069], "birefringence": 0.074, "reflectance_below_the_gap": 0.114, "electronic_polarisability_Å3_per_formula_unit": 7.8, "static_permittivity_tensor": [[12.8, 0, 0], [0, 12.8, 0], [0, 0, 10.1]], "electronic_permittivity_tensor": [[3.98, 0, 0], [0, 3.98, 0], [0, 0, 4.28]], "born_charges_e": [{"site": "Ga", "mean": 3.46, "tensor": [[3.75, 0, 0], [0, 2.77, 0], [0, 0, 3.87]]}, {"site": "Sb", "mean": 4.88, "tensor": [[5.41, 0, 0], [0, 4.45, 0], [0, 0, 4.77]]}, {"site": "O1", "mean": -2.19, "tensor": [[-1.32, 0, 0], [0, -2.99, -0.13], [0, -0.12, -2.25]]}, {"site": "O2", "mean": -1.98, "tensor": [[-1.35, 0, 0], [0, -2.52, 0.06], [0, 0.02, -2.07]]}], "infrared_active_frequencies_cm-1": [131, 216, 259, 286, 313, 332, 460, 470, 517, 560, 594, 651, 667, 757], "permittivity_that_each_adds": [0.01, 0.41, 1.56, 2.48, 0.29, 0.37, 0.0, 1.4, 0.14, 0.4, 0.17, 0.57, 0.0, 0.02], "other_optical_frequencies_cm-1": [136, 171, 275, 278, 346, 411, 532, 595, 744, 800], "highest_polar_longitudinal_frequency_cm-1": 779}, "structure": {"cell": {"a": 6.509, "c": 6.091}, "sites": [["Ga", "4a", 0, 0, 0], ["Sb", "4a", 0, 0, 0.4858], ["O", "8b", 0, 0.1917, 0.7418], ["O", "8b", 0, 0.1976, 0.2445]], "relaxed_in": "r²SCAN", "starting_structure": "a calculated one from the Open Quantum Materials Database"}, "ground_state": {"method": "r²SCAN", "program": "dft", "energy_above_hull_meV_per_atom": 0, "magnetic_order": "none"}, "notes_on_the_results": {"notes": ["Of the 7.82 that the ions add to the mean permittivity, 2.48 comes from the vibration at 286 cm⁻¹ (kinetic energy 78% O and 16% Sb), 1.56 from that at 259 cm⁻¹ (64% O and 34% Ga) and 1.40 from that at 470 cm⁻¹ (77% O and 21% Sb). The lowest vibration that adds 0.1 or more is at 216 cm⁻¹ (58% Ga and 35% Sb), and adds 0.41. The polar vibrations' mean frequency, weighted by what each adds and taken over inverse squares, is 315 cm⁻¹.", "The lowest optical vibration's kinetic energy is 44% Ga, 35% Sb and 21% O, and the highest one's 100% O."]}, "run_times": {"this_property": ["r²SCAN DFPT Γ-point phonons, permittivity and Born charges with their ground state (12 atoms, 5×5×5 k-mesh, further k-points of its own for the field's response): 25 s on 16 vCPUs (AMD EPYC)."]}}